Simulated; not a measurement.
{"formula": "ZrSe2", "space_group": "P6_3mc", "property": "large polarons", "method": {"name": "r²SCAN+rVV10, by Fröhlich's model and Feynman's solution of it, from the band masses, the Born charges and the vibrations at Γ, with the response to a field in r²SCAN", "program": "dft", "known_error": "In our tests on six simple semiconductors and halides, the electrons' coupling lay within 20% of the value that follows from measurements in five (listed by Devreese, arXiv:cond-mat/0004497) and was half of it in CuCl (whose measured phonon we took from memory), and holes, edges of d or f bands and compounds of Pb, Bi or Po weren't tested."}, "notes": ["Spin–orbit coupling is left out. Where an edge is made of the levels of Se, other than s levels, it can change that carrier's mass severalfold, and the other values change with the mass.", "Masses are in electron masses, at the polar phonons' energy from each band edge, and α is the Fröhlich coupling. The model leaves out short-range forces, which can trap a carrier whatever its α."], "caution": "Some of these results are doubtful; see the notes after them.", "values": {"electron_frohlich_coupling": 1.67, "electron_polaron_binding_meV": 45, "electron_polaron_mass_m_e": 1.1, "hole_frohlich_coupling": null, "hole_polaron_binding_meV": null, "hole_polaron_mass_m_e": null, "mean_longitudinal_polar_phonon_meV": 27}, "structure": {"cell": {"a": 3.791, "c": 12.539}, "sites": [["Zr", "2b", "1/3", "2/3", 0], ["Se", "2a", 0, 0, 0.1252], ["Se", "2b", "1/3", "2/3", 0.3752]], "relaxed_in": "r²SCAN+rVV10", "starting_structure": "a calculated one from the Open Quantum Materials Database"}, "ground_state": {"method": "r²SCAN+rVV10", "program": "dft", "energy_above_hull_meV_per_atom": 6, "magnetic_order": "none"}, "notes_on_the_results": {"notes": ["ε∞ is 10.23 and ε₀ is 38.5, and 1/ε∞ − 1/ε₀, as a mean over directions, is 0.0685. The longitudinal polar modes that screen most lie between 22 and 32 meV.", "Electrons, at M: the conductivity mass is 0.60, and α uses ⟨√m⟩² = 1.2, over 2 bands. Summed over the polar modes, α is 1.67, and with a mean phonon of 26 meV the length √(ħ/2mω) is 11.1 Å. The polaron is bound by 44.5 meV, and its mass is 1.1. With the band's anisotropy, the coupling adds to the polaron's mass, to first order, as α = 2.85 would in a round band. The bands' mixing, which is left out, would make the polaron heavier. By direction and band, the masses run from about 0.21 to 170 or more, so one mass stands for them only roughly.", "Holes, at Γ: the conductivity mass is 0.42, and α uses ⟨√m⟩² = 0.56, over 3 bands. Summed over the polar modes, α is 1.13, and with a mean phonon of 27 meV the length √(ħ/2mω) is 16.0 Å. The polaron is bound by 30.9 meV, and its mass is 0.54. With the band's anisotropy, the coupling adds to the polaron's mass, to first order, as α = 1.39 would in a round band. By direction and band, the masses run from about 0.17 to 7.3 or more, so one mass stands for them only roughly. The conductivity mass and the polaron's mass are unsure, since they depend on how the band is interpolated and averaged between the calculated directions. The band is no ellipsoid, and by a rough estimate its warping could change the polaron's mass by a tenth to a fifth. None of these numbers for the holes counts as a value, since in some directions their band turns back short of the energy at which its mass is fitted, so that the fitted masses jump from one direction to the next, and since in r²SCAN+rVV10 another valley, or a flat stretch of the band, lies within 0.05 eV of their edge, and the model leaves that out.", "Each band within 0.12 eV of an edge is calculated out to 0.4 Å⁻¹ from it, and interpolated smoothly between the calculated directions. The conductivity mass is from the carriers' mean squared speed in those bands, by Boltzmann's weights. Their kT is set to two fifths of the phonons' energy, so that a parabolic band's current would be carried at that energy.", "For the coupling and the range of masses, a band is taken as a parabola in each direction, which understates α and the polaron's mass where it flattens further out. Where it doesn't reach the phonons' energy, the parabola is fitted where it comes nearest to that, and is rough. In the coupling, a split-off band counts by its Boltzmann factor at 300 K, or is left out if it's over 0.04 eV away and flat in some direction. A polaron's mass is the conductivity mass times the factor that Feynman's whole solution gives for the ellipsoid that best fits its band.", "The lowest vibration at Γ, at 19 cm⁻¹, is too near zero to tell whether the crystal would distort.", "With so narrow a calculated gap, ε∞ and a light band's mass can be far off, and the polarons' values with them.", "The remaining notes are on the crystal's structure and ground state.", "The crystal's relaxation began in space group Cmc2_1 with 6 atoms in the primitive cell, and ended within 0.03 Å of the higher symmetry of space group P6_3mc.", "The crystal lies 6 meV per atom above another structure of this formula, one from the Materials Project in space group P-3m1.", "At its size, the gap in r²SCAN+rVV10 is typically 20 to 40% too narrow, by our tests, and can be under half the real one."]}, "run_times": {"this_property": ["r²SCAN+rVV10 finite-difference Γ-point phonons with their ground state (6 atoms, 144 k-points): 48 s on 16 vCPUs (AMD EPYC).", "r²SCAN DFPT permittivity and Born charges with their ground state (6 atoms, 144 k-points, 588-point k-mesh for the density and further k-points of its own for the field's response): 79 s on 16 vCPUs (AMD EPYC).", "r²SCAN+rVV10 single point with band energies, 4 runs (6 atoms, 144 k-points): from 11 s (bands at 5 k-points) to 18 s (bands at 56 k-points) on 4 vCPUs (AMD EPYC), summing to 56 s.", "Together these used 38 vCPU-minutes."]}}